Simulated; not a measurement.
{"formula": "TaTe4I", "space_group": "P-1", "property": "point defect", "of": {"defect": "Te vacancy", "site": ["Te", "2i", 0.1198, 0.3288, 0.6704]}, "method": {"name": "r²SCAN+rVV10 supercell at one k-point, searched from several starting structures in PBEsol, corrected for its size, and set against HSE06's band edges", "program": "VASP 6.6.1, with our DFT code for the band edges and the permittivity, and pydefect 0.10.1 for the correction", "known_error": "Seven anion vacancies' levels were 0.6 eV from measured ones on average; formation energies were 0.5 eV off for Schottky and Frenkel pairs, nearly all in halides, and a like calculation of neutral oxygen vacancies was 0.8 eV off."}, "caution": "Some of these results are doubtful; see the notes after them.", "structure": {"cell": {"a": 6.729, "b": 7.918, "c": 8.568, "alpha": 112.53, "beta": 102.53, "gamma": 101.03}, "sites": [["Ta", "2i", 0.2495, 0.0013, 0.4989], ["Te", "2i", 0.0315, 0.8773, 0.7069], ["Te", "2i", 0.1198, 0.3288, 0.6704], ["Te", "2i", 0.3836, 0.8568, 0.1916], ["Te", "2i", 0.4614, 0.7483, 0.5751], ["I", "2i", 0.2489, 0.4004, 0.0728]], "relaxed_in": "r²SCAN+rVV10", "starting_structure": "a calculated one from the Materials Project"}, "values": {"host_band_gap_eV": 0.68, "stable_charges": [2, 0, -2], "further_charges_may_be_stable": true, "transition_levels": [{"charges": "+2/0", "above_valence_band_eV": 0.3, "below_conduction_band_eV": 0.38}, {"charges": "0/-2", "above_valence_band_eV": 0.6, "below_conduction_band_eV": 0.07}], "formation_energy_with_fermi_level_at_valence_band_top_eV": {"+2": 0.14, "0": 0.74, "-2": 1.95}, "formation_energy_with_fermi_level_in_mid_gap_eV": 0.74, "growth_for_these_energies": {"chemical_potentials_from_elements_at_0_K_eV": {"Te": -0.08}, "in_equilibrium_with": ["solid TaTe₄ from the Materials Project", "solid Ta₂Te₆I (structure by analogy)"]}, "opposite_growth": {"chemical_potentials_from_elements_at_0_K_eV": {"Te": 0.0}, "in_equilibrium_with": ["elemental Te", "solid TaTe₄ from the Materials Project"], "adds_to_formation_energy_eV": 0.08}}, "ground_state": {"method": "r²SCAN+rVV10", "program": "our DFT code", "energy_above_hull_meV_per_atom": 0, "magnetic_order": "none"}, "notes_on_the_results": {"notes": ["Charges from +2 to −2 were calculated, in a supercell of 48 atoms whose images lie 11.3 Å apart. There, at one mean-value k-point, away from Γ, VASP relaxed 18 defect structures with PBEsol, and then, with r²SCAN+rVV10, the best at each charge that the defect held. A relaxation stops, often at its first step in the second functional, once it is predicted to gain under 4 meV more in the first or 8 meV in the second, and that gain is counted. One that runs out of steps may have up to 50 meV left. The size correction (after Kumagai and Oba) uses a static permittivity of 10 to 39 by axis, from our DFT code's perturbation theory with r²SCAN. That functional gives this crystal a direct gap of only 0.50 eV, so the permittivity is a rough one, from a coarse k-mesh that avoids the points of high symmetry. Of three sites it is on the one that is lowest at a charge of 0, by 0.00 and 0.02 eV in PBEsol. Its other charges were started only there, and on another site its levels may differ. Of the four sites that Te has, only three were calculated.", "Aligned by the mean electrostatic potential, HSE06's valence-band top lies 0.21 eV below r²SCAN+rVV10's, and its conduction-band bottom 0.03 eV above r²SCAN+rVV10's, whose gap is 0.44 eV with the supercell's settings. These values leave out spin–orbit coupling, which narrows the ground state's gap by 0.08 eV. Unless it is said below, a deep level stays put while those edges move, so its depth changes by that edge's shift.", "The level (+2/0) is where those two charges cross, but the charge +1 may be stable between them, since its electron might trap itself in so polar a crystal, and no distortion that would trap it was calculated. The charge of 0 may not be stable at all, since the state at a charge of +1 may lie lower. The level (0/−2) is where those two charges cross, but the charge −1 may be stable between them, since its hole might trap itself in so polar a crystal, and no distortion that would trap it was calculated. The charge of 0 may not be stable at all, since the state at a charge of −1 may lie lower.", "At a charge of 0, one Te atom nearby moves 1.7 Å, to lie between two empty sites, and then has 2 Ta at 2.74 Å. At a charge of +2, one I atom nearby moves 3.2 Å, into the empty site, and then has 2 Ta at 2.90 Å and 1 Te at 3.29 Å, and 3 atoms have between them formed 2 I–Te bonds of 2.85 to 3.29 Å. At a charge of −2, one Te atom nearby moves 2.3 Å, into the empty site (so that the vacancy is then on that atom's site), and then has 2 Ta at 2.75 Å.", "By these energies the crystal can't form from I₂ at 1000 K and 1 bar (−1.06 eV for I), so the growth that needs the least of that gas is taken, whether or not it is the best.", "These further numbers aren't settled. States at a charge of +1 and −1 aren't counted, since a carrier might trap itself more deeply. If they are counted, then by r²SCAN+rVV10's own states, at +2, +1, 0, −1 and −2, the metastable (+2/+1) lies 0.15 eV below the conduction-band bottom, and the metastable (−1/−2) lies 0.10 eV below the conduction-band bottom.", "The level (0/−2) lies so near the conduction-band bottom that the charge −2 may not be stable. At a charge of +2 it has in effect become I on Te's site beside a vacancy of I. No barrier to that change was calculated, so a plain vacancy may persist, with other levels. At a charge of −2 the vacancy has moved from the site that is named to a neighbouring one, which may be of another kind. Only the nearest neighbours are listed, so longer bonds may be left out.", "The remaining notes are on the crystal's structure and ground state.", "In r²SCAN+rVV10, a gap as narrow as this crystal's is often half the real one, or less."]}, "run_times": {"this_property": ["Our DFT code, r²SCAN single point (12 atoms, 36 k-points): 15 s on 4 vCPUs (AMD EPYC).", "Our DFT code, r²SCAN single point (12 atoms, 120 k-points): 14 s on 16 vCPUs (AMD EPYC).", "Our DFT code, r²SCAN single point with band energies, 3 runs (12 atoms, 72 k-points): from 12 s (bands at 30 k-points) to 35 s (bands at 204 k-points) on 16 vCPUs (AMD EPYC), summing to 64 s.", "Our DFT code, HSE06 single point with band energies (12 atoms, 48 k-points, bands at 5 k-points): 3.3 min on 32 vCPUs (AMD EPYC).", "Our DFT code, HSE06 single point (12 atoms, 48 k-points): 2.1 min on 32 vCPUs (AMD EPYC).", "Our DFT code, r²SCAN single point with band energies (12 atoms, 60 k-points, bands at 4 k-points): 28 s on 4 vCPUs (AMD EPYC).", "Our DFT code, r²SCAN DFPT permittivity and Born charges with their ground state (12 atoms, 36 k-points): 7.5 min on 16 vCPUs (AMD EPYC).", "Our DFT code, r²SCAN DFPT Γ-point phonons with their ground state (12 atoms, 36 k-points): 67 s on 16 vCPUs (AMD EPYC).", "pydefect, finite-size charge corrections, 15 runs: 2 to 4 s each on 4 vCPUs (AMD EPYC), summing to 47 s.", "Its runs, timed or not, include those on the perfect crystal, and any on an element, but not those behind its hull of competing phases."]}}